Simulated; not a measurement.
{"formula": "La6Ag3Zn", "space_group": "P2_1/m", "property": "orbital make-up of the electronic states", "method": {"name": "r²SCAN, with Löwdin's projections of the states", "program": "our DFT code", "known_error": "In our tests on 61 crystals, our DFT code and VASP agreed within 0.05 eV on a centre and 1 point on a share nine times in ten, but another choice of orbitals often changes a share by 10 to 60% of itself, and typically moves a centre by 0.1 eV, or by 0.3 for an early metal's d and 0.7 for a metal's p."}, "notes": ["Our DFT code projects the states on free atoms' orbitals, made orthogonal by Löwdin's method, and our own script averages over energy, so counts and shares are approximate.", "A shell's centre is the mean energy of the middle 80% of its filled states, over all its element's atoms, and its marks are the means around their 10% and 90% points. Its count includes its share of the bonds, so a formally empty shell has one too.", "In our tests against measurement (in arXiv:1505.05245 and arXiv:2007.11150), r²SCAN put the d states of Zn and Cd 1.6 to 3.2 eV too high.", "Energies are from the Fermi level, and states are counted down to −12 eV, or −17 for La 5d and Zn 3d. A shell may have gaps between its marks, so its centre is a mean and needn't be a level. Weight in a distant band can pull a mark far out, and the centre too.", "Densities of states are of both spins, and are converged to about 5%, except beside narrow peaks and in dips. Those at the Fermi level are averaged over about 0.1 eV, so beside a steep edge they take in its tail.", "The rest of the states lies in shells that aren't named, such as most elements' outer s, or in no orbital, as between the atoms. Most metals' empty p shells aren't projected on, so their neighbours' counts and shares take in part of that weight.", "The d shell of La is wide enough to take in part of the neighbours' states, so its weight in the filled states and at the Fermi level can be too high.", "The f shell of La is empty in the free atom, so its count is mixed in from other states, and its weight in the filled states and at the Fermi level depends much on the projection."], "structure": {"cell": {"a": 9.41, "b": 5.178, "c": 12.486, "beta": 103.11}, "sites": [["La", "2e", 0.0301, 0.25, 0.1042], ["La", "2e", 0.1556, 0.25, 0.7167], ["La", "2e", 0.3865, 0.25, 0.367], ["La", "2e", 0.6179, 0.25, 0.1528], ["La", "2e", 0.6268, 0.25, 0.8877], ["La", "2e", 0.7935, 0.25, 0.4893], ["Ag", "2e", 0.0454, 0.25, 0.3583], ["Ag", "2e", 0.2775, 0.25, 0.9696], ["Ag", "2e", 0.8372, 0.25, 0.7398], ["Zn", "2e", 0.4385, 0.25, 0.6398]], "relaxed_in": "r²SCAN", "starting_structure": "a calculated one from the Alexandria database"}, "values": {"filled_shells": {"La 5d": {"electrons_per_atom": 2.4, "centre_eV": -1.3, "lower_mark_eV": -4.2, "upper_mark_eV": -0.2}, "La 4f": {"electrons_per_atom": 0.1, "centre_eV": -1.15, "lower_mark_eV": -4.8, "upper_mark_eV": -0.1}, "Ag 4d": {"electrons_per_atom": 9.7, "centre_eV": -5.19, "lower_mark_eV": -5.6, "upper_mark_eV": -4.9}, "Zn 3d": {"electrons_per_atom": 9.9, "centre_eV": -7.08, "lower_mark_eV": -7.1, "upper_mark_eV": -7.0}}, "states_at_the_fermi_level_per_eV_per_atom": 0.96, "mean_states_per_eV_per_atom_in_ranges_from_the_fermi_level": {"−1.5 to 0 eV": 0.9, "−0.3 to 0 eV": 0.89, "0 to 0.3 eV": 0.95, "0 to 1.5 eV": 1.37}, "shares_at_the_fermi_level_percent": {"La 5d": 72, "La 4f": 8, "Ag 4d": 2, "the rest": 18}, "states_at_the_fermi_level_per_eV_per_atom_of_its_element": {"La 5d": 1.15, "La 4f": 0.13, "Ag 4d": 0.06, "Zn 3d": 0.016}}, "ground_state": {"method": "r²SCAN", "program": "our DFT code", "energy_above_hull_meV_per_atom": 32, "magnetic_order": "none"}, "notes_on_the_results": {"notes": ["Within 1.5 eV of the Fermi level the density of states, per eV and atom and averaged over about 0.1 eV, is highest (2.61) at the upper end of that range. Within 1.5 eV of the Fermi level it is lowest (0.59) at the lower end of that range."]}, "run_times": {"this_property": ["Our DFT code, r²SCAN single point with density of states (20 atoms, 84 k-points, 546-point k-mesh for the density of states): 3.6 min on 16 vCPUs (Intel Xeon)."]}}